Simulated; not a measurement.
{"material": "amorphous SiO₂/largely crystalline HfO₂ with an oxide layer of Th, at 3.6×10¹⁴ cations/cm²", "family": "thinner and thicker dipole layers between amorphous silica and largely crystalline hafnia", "design": {"dopant": "Th", "codopant": null, "share": 50, "cations": 4}, "added_cations_1e14_per_cm2": {"Th": 3.63}, "method": "Learned potentials made this structure. NEP89 quenched the two films, and PET-MAD relaxed them, and then, with every mass set to 25 u, melted the middle of the stack at 5000 K, held it at 3200 K for 4.5 ps, cooled it to 1400 K in 9 ps and then to 100 K, and relaxed it. r²SCAN at 500 eV (PAW, Γ point, dipole correction) then relaxed it for up to 12 steps, towards 0.12 eV/Å. Atoms tagged 0 stayed where the potentials put them, and those tagged 2 moved as one body. The undoped stacks' and crystalline oxides' values were calculated beforehand in the DFT code, with the same PAW files. A threshold shift is the vacuum step of a blank, which is the same stack with a layer of HfO₂, less this stack's. The blank's layer has as many cations as this one. What HSE06 adds to the blank is taken from a blank with eight. No cell was tested for whether bonds still join the silica to the hafnia.", "check_against_measurements": "At this dose the method failed its check. With La, Al and Y, mean shifts from the blank were 0.165 V off, where predicting no shift gives 0.166, though the three came out in the measured order. From the stack with no layer, which wasn't the check's zero, they were 0.05 V off. The measured values were interpolated or scaled from other doses, and the other elements and quantities are unchecked at this one. No measured shift was compared for Th.", "limits": "There is no silicon channel, gate metal or fixed charge, and the layer was put at the interface by hand. The potentials have no explicit long-range electrostatics. PET-MAD's energies favour large dipoles more than r²SCAN's do, so it probably exaggerates differences between layers. The slab's free faces can set its gap. The melt's height is fixed by an assumed volume for each oxide, which the added thickness mostly repeats.", "note": "This is one small glass. Its step scatters from glass to glass by 0.6 to 1.2 V, depending on the layer, so only the mean of many is a prediction. A state's shares are as the DFT code divides it among the atoms, and another division would give other shares.", "zero_of_the_shifts": "The blank only adds HfO₂ to HfO₂, which should shift nothing, yet its vacuum step lies 0.21 ± 0.05 V from that of the stack with no layer, for an unknown cause. So the zero of these shifts is unsure by about that much, and those from the blank were mostly more negative than the measured ones.", "threshold_shift_of_all_cells_V": {"mean": -0.391, "standard_error": 0.071, "cells": 128, "mean_from_the_stack_with_no_layer": -0.178}, "r2SCAN": {"vacuum_step_hafnia_less_silica_eV": -1.953, "slab_gap_eV": 3.91, "highest_filled_state_shares": {"Si": 0.02, "O": 0.92, "Hf": 0.01, "Th": 0.06}, "lowest_empty_state_shares": {"Si": 0.0, "O": 0.36, "Hf": 0.57, "Th": 0.06}, "threshold_shift_V": -0.454, "largest_force_left_eV_per_angstrom": 0.11, "dopants": {"Th": {"effective_coordination_number": 5.43, "oxygen_bond_angstrom": 2.324, "share_of_its_oxygens_on_Si": 0.55, "share_of_its_oxygens_on_Hf": 0.6}}, "Si_O_Si_bridges": 40, "oxygens_on_one_Si": 16, "O_O_bonds": 0}, "structure_from_the_learned_potentials": {"cell_angstrom": [10.5, 10.5, 28.0], "elements": "Si O O O O O Si O O O O O Si Si O Si O O O Si O O O Si O Si Si Si O O Si Si O Si Si Si O O O Si Si O Si O O Si O O O O O Si O Si O O O O Si O Si O Si O O O O O O O O O O O O O O O Hf Hf O O O O O Hf Hf Hf Hf O O O O O O O Hf O Hf Hf O Hf O Hf Hf O O O O O Hf O O O O O O Hf O O O Hf O O Hf Hf O Hf O O Hf O Hf Hf O Hf O O O O O O Hf Hf Th O O O Th Th O O O Th O O", "tags": "110111110011111110000100100001110110001000001000001010101010001011100111111222121221212111212211212222212221112112122112121111122212212211122211111111111111", "positions_angstrom": [[0.058, 2.961, 11.222], [0.512, 5.222, 8.948], [5.498, 1.942, 7.686], [4.78, 7.114, 11.297], [10.057, 2.293, 12.635], [2.381, 5.846, 10.586], [1.855, 6.139, 9.114], [9.894, 6.873, 10.791], [8.62, 5.064, 6.587], [3.021, 6.167, 7.893], [3.356, 0.919, 12.401], [4.935, 1.942, 14.203], [5.666, 8.429, 10.87], [9.074, 0.939, 12.916], [4.707, 9.729, 10.987], [9.004, 5.5, 16.082], [6.977, 3.155, 15.419], [2.45, 4.68, 5.684], [6.457, 4.384, 7.916], [3.416, 8.642, 6.148], [3.221, 0.674, 7.326], [8.347, 5.754, 9.079], [1.993, 8.897, 6.944], [6.089, 3.212, 6.864], [9.671, 6.746, 16.888], [8.752, 9.887, 7.209], [2.376, 6.126, 6.378], [6.188, 8.374, 7.699], [5.011, 3.895, 5.861], [3.826, 1.423, 9.781], [2.412, 4.71, 11.764], [3.431, 0.249, 10.909], [9.232, 0.253, 5.909], [6.514, 1.825, 14.584], [9.697, 5.542, 9.935], [0.744, 7.982, 7.47], [3.233, 3.182, 7.679], [9.786, 8.64, 7.381], [1.192, 7.666, 9.013], [7.53, 5.58, 7.703], [8.826, 3.444, 6.488], [0.48, 1.343, 7.527], [0.002, 1.269, 5.967], [3.533, 9.895, 5.117], [1.582, 5.083, 13.106], [3.462, 3.5, 6.08], [7.404, 2.807, 6.017], [4.726, 8.61, 7.081], [8.807, 0.345, 8.528], [3.287, 2.171, 5.173], [4.009, 4.674, 12.093], [3.953, 1.818, 8.228], [1.652, 3.343, 11.286], [2.821, 0.724, 5.72], [2.247, 1.322, 14.759], [9.991, 2.781, 5.56], [7.578, 1.466, 13.391], [9.069, 2.975, 8.03], [4.734, 6.098, 12.56], [6.768, 6.92, 7.281], [9.789, 1.638, 8.587], [0.836, 6.633, 6.54], [3.678, 0.84, 13.984], [7.237, 9.408, 7.035], [6.978, 8.332, 11.814], [10.38, 1.873, 10.046], [9.624, 4.246, 10.922], [3.229, 7.18, 5.467], [1.272, 0.677, 5.206], [6.78, 0.738, 15.814], [10.102, 5.1, 14.959], [6.136, 8.41, 9.306], [2.24, 5.452, 15.732], [8.923, 5.582, 19.306], [9.212, 0.234, 16.99], [10.165, 5.543, 22.833], [2.108, 5.549, 22.873], [7.676, 3.8, 21.065], [5.692, 9.387, 15.874], [0.96, 0.293, 22.453], [9.125, 10.482, 11.644], [10.202, 3.792, 20.876], [2.109, 9.042, 22.873], [6.252, 5.839, 13.159], [4.909, 5.555, 22.814], [10.168, 0.068, 18.757], [3.54, 9.047, 21.338], [10.155, 4.057, 18.734], [2.481, 5.275, 17.709], [3.804, 9.186, 19.25], [4.911, 2.054, 22.816], [0.929, 5.73, 18.92], [10.202, 7.294, 20.877], [4.951, 7.299, 20.856], [8.801, 4.167, 17.107], [7.038, 8.669, 14.666], [8.793, 5.55, 21.361], [1.157, 3.692, 17.404], [8.792, 2.05, 21.36], [0.96, 7.295, 22.455], [7.678, 7.302, 21.065], [6.201, 0.303, 22.448], [4.91, 9.052, 22.812], [2.473, 9.3, 17.588], [0.961, 3.794, 22.455], [2.422, 0.295, 21.055], [4.95, 3.798, 20.86], [4.308, 9.947, 14.512], [3.983, 6.513, 13.943], [3.832, 5.414, 19.259], [6.202, 3.801, 22.448], [7.676, 5.993, 15.314], [6.099, 9.162, 18.042], [7.35, 5.552, 22.877], [6.478, 2.114, 18.238], [2.424, 3.798, 21.058], [10.165, 9.051, 22.832], [0.419, 0.354, 15.661], [9.306, 2.095, 18.916], [2.112, 2.044, 22.872], [3.084, 7.297, 17.647], [6.202, 7.302, 22.445], [6.046, 5.585, 18.042], [4.143, 4.059, 17.02], [5.01, 7.339, 18.472], [7.718, 7.401, 13.415], [4.077, 0.004, 17.073], [3.541, 2.047, 21.341], [7.352, 2.054, 22.883], [7.674, 0.304, 21.066], [5.186, 3.765, 18.709], [7.35, 9.054, 22.878], [3.54, 5.55, 21.34], [5.109, 0.398, 18.724], [2.421, 7.297, 21.053], [8.792, 9.053, 21.359], [8.926, 9.0, 19.248], [9.68, 7.627, 13.433], [9.851, 0.074, 14.052], [4.949, 0.3, 20.859], [10.17, 2.044, 22.829], [10.2, 0.291, 20.874], [10.018, 7.286, 18.79], [8.169, 2.068, 16.903], [0.208, 8.901, 11.277], [0.892, 8.82, 18.767], [1.725, 8.3, 12.668], [10.024, 2.249, 15.699], [5.48, 5.403, 15.515], [1.269, 7.136, 14.347], [2.008, 10.101, 10.559], [1.418, 9.035, 15.825], [5.226, 7.443, 16.374], [1.192, 3.559, 14.98], [3.988, 2.082, 19.22], [1.27, 0.531, 17.612]]}, "structure_after_r2SCAN": {"cell_angstrom": [10.5, 10.5, 28.0], "elements": "Si O O O O O Si O O O O O Si Si O Si O O O Si O O O Si O Si Si Si O O Si Si O Si Si Si O O O Si Si O Si O O Si O O O O O Si O Si O O O O Si O Si O Si O O O O O O O O O O O O O O O Hf Hf O O O O O Hf Hf Hf Hf O O O O O O O Hf O Hf Hf O Hf O Hf Hf O O O O O Hf O O O O O O Hf O O O Hf O O Hf Hf O Hf O O Hf O Hf Hf O Hf O O O O O O Hf Hf Th O O O Th Th O O O Th O O", "tags": "110111110011111110000100100001110110001000001000001010101010001011100111111222121221212111212211212222212221112112122112121111122212212211122211111111111111", "positions_angstrom": [[0.163, 3.04, 11.179], [0.535, 5.266, 8.97], [5.498, 1.942, 7.686], [4.891, 7.18, 11.262], [10.227, 2.373, 12.603], [2.469, 5.941, 10.57], [1.879, 6.175, 9.114], [9.877, 6.931, 10.791], [8.62, 5.064, 6.587], [3.021, 6.167, 7.893], [3.518, 1.081, 12.393], [5.129, 2.16, 14.187], [5.734, 8.524, 10.853], [9.218, 1.064, 12.893], [4.744, 9.789, 10.993], [9.253, 5.781, 16.022], [7.193, 3.411, 15.36], [2.45, 4.68, 5.684], [6.457, 4.384, 7.916], [3.416, 8.642, 6.148], [3.221, 0.674, 7.326], [8.358, 5.76, 9.076], [1.993, 8.897, 6.944], [6.089, 3.212, 6.864], [9.92, 7.037, 16.821], [8.752, 9.887, 7.209], [2.376, 6.126, 6.378], [6.188, 8.374, 7.699], [5.011, 3.895, 5.861], [3.887, 1.489, 9.788], [2.545, 4.813, 11.738], [3.507, 0.347, 10.926], [9.232, 0.253, 5.909], [6.721, 2.068, 14.548], [9.709, 5.594, 9.941], [0.744, 7.982, 7.47], [3.233, 3.182, 7.679], [9.786, 8.64, 7.381], [1.211, 7.7, 9.015], [7.53, 5.58, 7.703], [8.826, 3.444, 6.488], [0.48, 1.343, 7.527], [0.002, 1.269, 5.967], [3.533, 9.895, 5.117], [1.781, 5.222, 13.106], [3.462, 3.5, 6.08], [7.404, 2.807, 6.017], [4.726, 8.61, 7.081], [8.807, 0.345, 8.528], [3.287, 2.171, 5.173], [4.152, 4.764, 12.056], [3.953, 1.818, 8.228], [1.751, 3.466, 11.252], [2.821, 0.724, 5.72], [2.467, 1.525, 14.735], [9.991, 2.781, 5.56], [7.743, 1.666, 13.345], [9.069, 2.975, 8.03], [4.929, 6.167, 12.513], [6.768, 6.92, 7.281], [9.789, 1.638, 8.587], [0.836, 6.633, 6.54], [3.89, 1.038, 13.959], [7.237, 9.408, 7.035], [7.063, 8.473, 11.77], [10.442, 1.943, 10.013], [9.681, 4.297, 10.929], [3.229, 7.18, 5.467], [1.272, 0.677, 5.206], [7.036, 0.999, 15.788], [10.363, 5.354, 14.928], [6.169, 8.473, 9.293], [2.454, 5.731, 15.727], [9.197, 5.914, 19.259], [9.465, 0.512, 16.973], [10.484, 5.878, 22.784], [2.427, 5.884, 22.823], [7.995, 4.136, 21.015], [5.975, 9.641, 15.806], [1.279, 0.628, 22.404], [9.231, 10.562, 11.659], [10.522, 4.127, 20.826], [2.428, 9.377, 22.823], [6.467, 5.961, 13.082], [5.229, 5.89, 22.765], [10.462, 0.389, 18.708], [3.86, 9.382, 21.288], [10.406, 4.37, 18.686], [2.749, 5.581, 17.69], [4.073, 9.516, 19.199], [5.23, 2.389, 22.766], [1.185, 6.063, 18.855], [10.521, 7.63, 20.827], [5.27, 7.634, 20.806], [9.05, 4.468, 17.056], [7.258, 8.896, 14.556], [9.112, 5.885, 21.311], [1.432, 3.971, 17.426], [9.112, 2.385, 21.31], [1.28, 7.63, 22.405], [7.998, 7.637, 21.015], [6.52, 0.638, 22.398], [5.229, 9.387, 22.762], [2.745, 9.584, 17.516], [1.281, 4.129, 22.405], [2.741, 0.63, 21.005], [5.269, 4.133, 20.81], [4.548, 10.157, 14.478], [4.229, 6.599, 13.92], [4.114, 5.722, 19.222], [6.522, 4.136, 22.398], [7.929, 6.26, 15.234], [6.386, 9.463, 18.01], [7.669, 5.887, 22.828], [6.752, 2.423, 18.19], [2.744, 4.133, 21.008], [10.485, 9.386, 22.782], [0.63, 0.567, 15.606], [9.579, 2.412, 18.886], [2.431, 2.379, 22.823], [3.377, 7.591, 17.595], [6.522, 7.637, 22.395], [6.328, 5.875, 18.01], [4.412, 4.348, 16.984], [5.31, 7.651, 18.414], [7.911, 7.584, 13.326], [4.363, 0.28, 17.005], [3.861, 2.382, 21.291], [7.672, 2.389, 22.833], [7.994, 0.639, 21.016], [5.479, 4.07, 18.671], [7.669, 9.388, 22.829], [3.86, 5.884, 21.29], [5.384, 0.703, 18.654], [2.741, 7.632, 21.003], [9.112, 9.388, 21.309], [9.221, 9.329, 19.21], [9.86, 7.856, 13.354], [9.971, 0.254, 14.086], [5.268, 0.635, 20.809], [10.489, 2.379, 22.779], [10.52, 0.626, 20.824], [10.28, 7.61, 18.724], [8.433, 2.352, 16.842], [0.313, 8.966, 11.246], [1.168, 9.117, 18.697], [1.9, 8.382, 12.589], [10.271, 2.505, 15.669], [5.726, 5.663, 15.469], [1.439, 7.339, 14.321], [2.059, 10.255, 10.593], [1.649, 9.28, 15.773], [5.522, 7.726, 16.343], [1.459, 3.787, 15.014], [4.276, 2.4, 19.177], [1.546, 0.814, 17.536]]}, "run_times": ["melt and quench of 2 cells with the learned potential PET-MAD, 64 runs (156 atoms): 2,173 to 4,870 s each on 4 vCPUs (AMD EPYC, Intel Xeon).", "r²SCAN relaxation, 128 runs (156 atoms): 116 to 802 s each on 16 vCPUs (AMD EPYC, Intel Xeon).", "HSE06 single point, 4 runs (156 atoms): 356 to 681 s each on 16 vCPUs (AMD EPYC, Intel Xeon)."]}